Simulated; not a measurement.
{"formula": "CuGaTe2", "space_group": "I-42d", "property": "band gap under pressure", "method": {"name": "r²SCAN+rVV10, from cells of slightly less and more volume with the shape and atoms relaxed, at 0 K", "program": "dft", "known_error": "In our tests of r²SCAN on nine mostly stiff crystals without moments, the gap's dE/d ln V was on average 1.0 eV from the measured one and its dE/dP 7 meV per GPa, though a soft crystal's error per GPa can be many times that."}, "notes": ["The slopes leave out spin–orbit coupling, which can change them.", "The remaining notes are on the crystal's structure and ground state.", "r²SCAN+rVV10 puts Cu's and Ag's filled d levels too high, so such a compound's gap is typically 0.6 to 1.1 eV too narrow, and can close.", "With spin–orbit coupling a gap in r²SCAN+rVV10 is usually too narrow, so it needn't be nearer the real one than the gap without."], "caution": "The crystal's structure or ground state is in some doubt; see the notes after the results.", "structure": {"cell": {"a": 6.002, "c": 11.954}, "sites": [["Cu", "4a", 0, 0, 0], ["Ga", "4b", 0, 0, 0.5], ["Te", "8d", 0.2382, 0.25, 0.125]], "relaxed_in": "r²SCAN+rVV10", "starting_structure": "a calculated one from the Materials Project"}, "values": {"gap_slope_with_pressure_meV_per_GPa": 86.4, "gap_slope_with_log_volume_eV": -4.99, "least_direct_gap_slope_with_log_volume_eV": -4.99, "hydrostatic_bulk_modulus_GPa": 57.7}, "measured": ["Measured: bulk modulus 44 GPa (chalcopyrite).", "Measured: bulk modulus 51.5 GPa (from speeds of sound)."], "ground_state": {"method": "r²SCAN+rVV10", "program": "dft", "energy_above_hull_meV_per_atom": 0, "band_gap_eV": 0.78, "band_gap_with_spin_orbit_eV": 0.6, "magnetic_order": "none"}, "notes_on_the_results": {"notes": ["With 2% less and more volume (steps of 0.02 in ln V), and the shape and atoms relaxed, the pressure changes by +1.21 and −1.10 GPa, which is a bulk modulus of 57.7 GPa. Each 1% of volume changes a by 0.34% and c by 0.33%.", "The r²SCAN+rVV10 gap changes by +101 meV when squeezed and by −99 meV when stretched, so dE/d ln V is −4.99 eV and dE/dP is 86.4 meV per GPa.", "The gap stays direct, so the least direct gap has nearly the same slope.", "The remaining notes are on the crystal's structure and ground state.", "Learned potentials relaxed some other structures of this formula and put them higher, and DFT didn't calculate them, so one may still be lower."]}, "run_times": {"this_property": ["r²SCAN+rVV10 relaxation in a fixed cell, 5 runs (8 atoms, 200 k-points): from 12 s (1 step) to 47 s (2 steps) on 16 vCPUs, summing to 1.9 min.", "r²SCAN+rVV10 single point with band energies, 3 runs (8 atoms, bands at 37 k-points): from 20 s to 21 s (both of those: 5×5×5 k-mesh) on 4 vCPUs (AMD EPYC), summing to 62 s.", "Together these used 34 vCPU-minutes."]}}